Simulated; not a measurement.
{"formula": "K3UBr6", "space_group": "P2_1/c", "property": "band gap", "method": {"name": "HSE06, without phonons or spin–orbit coupling", "program": "dft", "known_error": "We have no test on such magnets, and in our tests on four magnetic dioxides of actinides HSE06 missed the measured gap by 0.3 eV on average."}, "notes": ["Spin–orbit coupling, which is left out, splits a partly filled f shell, and may change this gap markedly.", "Coordinates of k are in the reciprocal axes of the conventional cell.", "The remaining notes are on the crystal's structure and ground state.", "The ground state's moments on uranium are the spins alone, without the orbital moments that spin–orbit coupling brings. The real moments on uranium, and their order, may be quite different, or they may vanish.", "r²SCAN+U can choose the wrong magnetic order, or give one to a crystal that really has none."], "caution": "The crystal's structure or ground state is in some doubt; see the notes after the results.", "values": {"band_gap_eV": 3.1, "gap_type": "direct", "valence_top_at": "Γ", "conduction_bottom_at": "Γ", "least_direct_gap_eV": 3.1, "band_gap_with_spin_orbit_eV": null, "sizes_of_the_largest_moments_within_atomic_spheres_μB": {"U": 2.78}}, "structure": {"cell": {"a": 7.808, "b": 8.488, "c": 13.52, "beta": 122.99}, "sites": [["K", "2a", 0, 0, 0], ["K", "4e", 0.2063, 0.0858, 0.7409], ["U", "2d", 0.5, 0, 0.5], ["Br", "4e", 0.1356, 0.1772, 0.44], ["Br", "4e", 0.2538, 0.7109, 0.4198], ["Br", "4e", 0.4053, 0.062, 0.2623]], "relaxed_in": "r²SCAN+U (U = 1 eV on uranium)", "starting_structure": "a calculated one from the Alexandria database"}, "ground_state": {"method": "r²SCAN+U", "program": "dft", "energy_above_hull_meV_per_atom": 21, "band_gap_eV": 2.65, "band_gap_with_spin_orbit_eV": 2.43, "magnetic_order": "ferromagnetic", "kind_of_order_is_decided_in_this_method": false}, "notes_on_the_results": {"notes": ["Both edges belong to the majority spin.", "The valence bands are as high at the zone-boundary point k = (0.5, 0, 0), to within 0.01 eV.", "HSE06 with spin–orbit coupling isn't set up here for magnets. The change that the coupling makes in r²SCAN+U would leave a gap of 2.88 eV, but what it does to this partly filled shell there needn't hold in HSE06.", "The remaining notes are on the crystal's structure and ground state.", "The magnetic order is undecided, since the lowest states are too close to rank with confidence. The spins lie 7.8 Å or more apart and hardly couple, so they would be paramagnetic at all but the lowest temperatures."]}, "run_times": {"this_property": ["HSE06 single point with band energies, 2 runs (20 atoms, 12 k-points, bands at 8 k-points, spin-polarised): 11 to 22 min each on 32 vCPUs (Intel Xeon).", "PBEsol+U single point, 2 runs (20 atoms, 4 k-points, spin-polarised): 21 s to 4.2 min each on 4 vCPUs (Intel Xeon).", "PBEsol+U search for the lowest filling of the orbitals (20 atoms, 4 k-points, spin-polarised, light settings): 2.9 min on 4 vCPUs (Intel Xeon).", "Together these used 18 vCPU-hours."]}}